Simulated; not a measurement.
{"formula": "CaIrO3", "space_group": "Cmcm", "property": "dilute substitutional solute", "of": {"solute": "Bi"}, "method": {"name": "r²SCAN supercell, relaxed in a fixed cell and corrected for its strain", "program": "dft", "known_error": "In pure non-magnetic metals, plain r²SCAN missed 22 measured heats of solution by 0.13 eV on average and up to 0.5, 32 changes of volume by 0.6 Å³ and up to 3.8, with transition metals' the worst, and 18 bindings with a vacancy by 0.07 eV and up to 0.2, and all three heats at saturation were 0.3 to 0.7 eV too high; no compound was checked; no magnet was checked in this functional."}, "notes": ["One atom of Bi took the place of one of Ca or Ir or O in an antiferromagnetic supercell of 100 atoms that repeats every 9.3 Å, and the atoms were relaxed in the fixed cell. Each of seven unlike sites was calculated.", "An element's sites are numbered in the order in which the structure lists them.", "The values leave out spin–orbit coupling.", "The remaining notes are on the crystal's structure and ground state.", "Without a U, r²SCAN can turn an insulating oxide or halide with moments into a metal.", "The magnetic orders were compared without spin–orbit coupling, which is strong on Ir, and can change which is lowest.", "r²SCAN can give a metal moments that are too large, or that the real one lacks, and can choose the wrong order."], "caution": "The crystal's structure or ground state is in some doubt; see the notes after the results.", "structure": {"cell": {"a": 3.17, "b": 9.778, "c": 7.288}, "sites": [["Ca", "4c", 0, 0.2483, 0.25], ["Ir", "4a", 0, 0, 0], ["O", "4c", 0, 0.9217, 0.25], ["O", "8f", 0, 0.3745, 0.5506]], "relaxed_in": "r²SCAN", "starting_structure": "a measured one from the Crystallography Open Database"}, "values": {"replaces": "Ca", "heat_of_solution_from_its_element_eV": -0.6, "chemical_potential_of_the_replaced_atom_for_that_heat_from_its_element_eV": -5.29, "heat_of_solution_at_saturation_eV": 0.58, "change_of_volume_Å3_per_solute_atom": 4.2}, "ground_state": {"method": "r²SCAN", "program": "dft", "energy_above_hull_meV_per_atom": 0, "magnetic_order": "antiferromagnetic", "kind_of_order_is_decided_in_this_method": false}, "notes_on_the_results": {"notes": ["Its heat of solution on Ca is −0.60 eV, counted from rhombohedral Bi (space group R-3m), so dissolving it gives off heat. That is for the growth of the host that favours the solute most, with a chemical potential, counted from the element at 0 K, of −5.29 eV for Ca, in equilibrium with solid IrO₂ from the Materials Project and solid Ca₅Ir₃O₁₂ from OQMD. The heat would be −0.52 eV on Ca, 0.01 eV on Ir, 6.61 eV on O2, 6.65 eV on O2, 7.55 eV on O1 and 7.65 eV on O1, in the growth that favours each. So those differences needn't be site preferences. The Bi prefers the site of Ca to that of Ir by 0.61 eV where the host is grown poorest in Ca or Ir or O. At saturation the heat on Ca is 0.58 eV, with chemical potentials, counted from the elements at 0 K, of −1.09 eV for Bi and −5.21 eV for Ca, in equilibrium with elemental Ir, solid CaBi₂O₄ from the Materials Project and solid Bi₂Ir₂O₇ from the Materials Project. The higher the heat at saturation, the less dissolves.", "With the Bi on Ca, relaxing moves the nearest atoms: 8 O by under 0.01 Å on average. The Bi ends 0.07 Å off the site, and as nearest neighbours has 8 O at 2.26 to 2.53 Å. By the cell's stress and the host's bulk modulus, each atom of Bi would swell the crystal by 4.2 Å³, or 37% of a mean atom's volume. The Bi has next to no moment.", "On Ca the Bi would change the volume by +4.1 Å³, and has 8 O at 2.28 to 2.52 Å. On Ir it would change the volume by +8.8 Å³, and has 6 O at 2.11 to 2.15 Å. On O2 it would change the volume by +22.7 Å³, and has 3 O at 2.41 to 2.79 Å, 2 Ir at 2.47 Å and 2 Ca at 2.73 Å. On O2 it would change the volume by +22.9 Å³, and has 3 O at 2.42 to 2.78 Å, 2 Ir at 2.47 Å and 2 Ca at 2.73 Å.", "No site between the atoms was calculated. Each cell was relaxed again after the Bi had been pushed 0.3 Å off its place, so that no symmetry could hold it. That lowered the cell's energy by 0.52 eV for the lone Bi on O1 and 0.51 eV for the lone Bi on O1, and the results above are for those forms. A lower form may still have been missed. Zero-point motion and the entropy of vibrations are left out.", "The remaining notes are on the crystal's structure and ground state.", "Learned potentials relaxed some other structures of this formula and put them higher, and DFT didn't calculate them, so one may still be lower.", "The magnetic order is undecided, since the lowest states are too close to rank with confidence.", "Spin–orbit coupling takes the ground state's density of states at the Fermi level from 0.24 to 0.34 per eV per atom."]}, "run_times": {"this_property": ["Choice of a supercell: 2 s on 16 vCPUs (AMD EPYC).", "r²SCAN single point (20 atoms, 720 k-points, spin-polarised): 2.5 min on 16 vCPUs (AMD EPYC).", "r²SCAN single point, 9 runs (spin-polarised): from 2.4 min (20 atoms, 720 k-points) to 10 min (100 atoms, 144 k-points) on 16 vCPUs (AMD EPYC), summing to 66 min.", "r²SCAN single point, 2 runs (100 atoms, 144 k-points, spin-polarised): 5.9 to 6.6 min each on 32 vCPUs (AMD EPYC).", "r²SCAN relaxation in a fixed cell, 23 runs (100 atoms, 18 k-points, spin-polarised): from 1.9 min (4 steps) to 8.9 min (13 steps) on 16 vCPUs (AMD EPYC), summing to 81 min.", "Together these used 47 vCPU-hours.", "Its runs, timed or not, include those on the perfect crystal, but not any shared ones behind its elements' energies and its competing phases."]}}